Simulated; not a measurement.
{"formula": "NiPdZn2", "space_group": "P4/mmm", "property": "plasma frequency and Fermi velocity", "method": {"name": "r²SCAN", "program": "The DFT code and BoltzTraP2 26.3.1", "known_error": "In our tests on 28 metals, its plasma frequencies missed the measured ones by 13% in the median and were mostly too high, most of all in the magnets Fe and FeSn, at 1.7 and 2.6 times the measured."}, "notes": ["BoltzTraP2 interpolated the bands from 5967 irreducible k-points. The sums over the Fermi surface are at 300 K, without spin–orbit coupling. The plasma frequency is Drude's, unscreened. All electrons are taken to have one mean free path λ, which isn't calculated. Correlations that make electrons heavier are left out."], "structure": {"cell": {"a": 3.927, "c": 3.329}, "sites": [["Ni", "1a", 0, 0, 0], ["Pd", "1c", 0.5, 0.5, 0], ["Zn", "2e", 0, 0.5, 0.5]], "relaxed_in": "r²SCAN", "starting_structure": "a calculated one from the Alexandria database"}, "values": {"plasma_frequency_eV": 6.52, "rms_fermi_velocity_1e5_m_per_s": 9.36, "resistivity_times_mean_free_path_1e-16_ohm_m2": 11.2, "lowest_plasma_frequency_eV": 5.52, "highest_plasma_frequency_eV": 8.15, "resistivity_times_mean_free_path_along_best_axis_1e-16_ohm_m2": 7.14, "resistivity_times_mean_free_path_along_worst_axis_1e-16_ohm_m2": 15.6}, "ground_state": {"method": "r²SCAN", "program": "dft", "energy_above_hull_meV_per_atom": 37, "magnetic_order": "none"}, "notes_on_the_results": {"notes": ["The plasma frequency is 5.52 eV in the ab plane and 8.15 along c, with a root mean square of 6.52. On their own k-mesh, these sums have 0.24 states per eV and atom at the Fermi level.", "The resistivity times λ is 15.6 × 10⁻¹⁶ Ω m² in the ab plane and 7.14 along c, with a harmonic mean of 11.2."]}, "run_times": {"this_property": ["r²SCAN single point with band energies, 7 runs (4 atoms, 784 k-points): from 8 s (bands at 144 k-points) to 27 s (bands at 900 k-points) on 4 vCPUs (Intel Xeon), summing to 1.7 min.", "r²SCAN single point with band energies, 4 runs (4 atoms, 784 k-points): from 7 s (bands at 2,313 k-points) to 16 s (bands at 1,989 k-points) on 16 vCPUs, summing to 38 s.", "BoltzTraP2, band interpolation and Boltzmann transport, 4 runs (4 atoms, 4 bands): from 9 s (144 irreducible k-points) to 41 s (2,313 irreducible k-points) on 4 vCPUs (AMD EPYC), summing to 72 s.", "BoltzTraP2, band interpolation and Boltzmann transport (4 atoms, 4 bands, 5,967 irreducible k-points): 3.1 min on 32 vCPUs (AMD EPYC).", "Together these used 2.0 vCPU-hours."]}}